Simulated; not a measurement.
{"series": "F on the dangling bonds in a stack of SiO₂ on relaxed Si₀.₅Ge₀.₅(001)", "what_changes": "the site", "about": "These values are gathered from the members' own records, and the series may have further members that aren't given here. A pair of members is compared in the methods that have both. The methods disagree on it if two put it in opposite orders, each by more than any stated margin, and it's otherwise too close to tell if one is within that margin. Signs are counted likewise. A percentage is null where the mean size is within the margin. Agreement between methods doesn't show that they're right.", "quantities": [{"quantity": "the binding energy against the free atoms or radicals, in eV, with the Fermi level at mid-gap in Si₀.₅Ge₀.₅", "methods_and_checks": ["Plane-wave PAW DFT, with waves that fade out about a cutoff of 510 eV and end at 561, the one k-point (¼, ¼, ¼) and 0.01 eV of Gaussian smearing. The meta-GGA r²SCAN and the screened hybrid HSE06 each relaxed all the atoms, at a fixed lattice. The learned potential PET-MAD proposed the forms. Each defect is in its lowest held charge, and a group such as OH is whole unless a note says otherwise. A layer's band edges are calculated apart, in the same functional on a k-mesh, and lined up by the potential at its inner atoms. They are the bulk material's, and lack a thin layer's confinement, though a monolayer's are those of the lone sheet. A crystal's have r²SCAN's shift from spin–orbit coupling, which nothing else has, and a glass's lie in the tails of its bands. Against 10 measured activation energies of H₂'s reaction with dangling bonds and of the H's loss, with zero-point terms, HSE06 was 0.35 eV off on average (16% of their size). That missed our marks, but beat predicting no change between like cases. The others' mean misses were: HISS 0.36 eV (17%), r²SCAN 0.39 eV (18%). At the Si and Ge of a channel, its barriers counted from H₂ in the gas were on average 0.33 eV too low (21%), and its energies to free an H atom 0.48 eV too high (18%). Some of the measured barriers count from H₂ dissolved in the oxide, which could move that first error by 0.1 eV (6%) either way. Those are all in Si, SiGe, SiC or SiO₂, and no other material's, passivant's or step's energy was checked. r²SCAN's anharmonic X–H stretches were on average 2.6% from 12 measured ones, some of them on free surfaces. That failed our check, as it did no better between like cases than predicting no change. Against 10 measured levels of dangling bonds at Si and SiC under SiO₂, HSE06 was 0.58 eV off on average (28% of the gap). That failed our check, as it did no better between like cases than predicting no change. On Si its +1/0 levels were on average 0.31 eV too low (28%), and its 0/−1 levels 0.13 eV too high (12%). On SiC those of a C adatom over a second-layer C, which may not be the measured centre, were 2.01 eV too high (62%). Against 46 measured levels of main-group defects in bulk crystals, placed in the middle of such stacks' channels, HSE06 gave a value for 43, and was 0.13 eV off on average (7% of the gap). That missed our marks, but beat predicting no change between like cases. Against 24 measured levels of transition metals placed likewise, HSE06 was 0.18 eV off on average (13% of the gap). That passed our check. Against 9 measured levels in insulators, which are less surely assigned, HSE06 gave a value for 7, and was 0.54 eV off on average (8% of the insulator's calculated gap), mostly too low. That missed our marks, but beat predicting no change between like cases. Against 36 measured valence offsets at insulators, HSE06 was 0.73 eV off on average (36% of their size), mostly too low. That missed our marks, but beat predicting no change between like cases. HSE06's isotropic hyperfine couplings were a median of 22% from 9 measured ones. That missed our marks, but beat predicting no change between like cases. For SiO₂ on relaxed Si₀.₅Ge₀.₅(001), the HSE06 barrier for electrons from Si₀.₅Ge₀.₅ into amorphous SiO₂, as a mean over its interfaces, is 0.82 eV (27%) under one laboratory's measurement. "], "members": [{"member": "a dangling bond on Ge, backed by two Si and one Ge, at H106, 0.9 Å into the Si₀.₅Ge₀.₅ from interface 1, relaxed Si₀.₅Ge₀.₅(001) under SiO₂", "note": "At mid-gap HSE06 has the charge −1 when bare, and 0 with the passivant. The stack was built round an H atom at this site, so a larger passivant may have less room than one that was there as the insulator grew. In HSE06's charge −1 the passivant has left the defect's own atoms, and bonds to Si97. In HSE06's charge −2 the passivant has left the defect's own atoms, and bonds to Si97. With the passivant: In HSE06's charge −1 and −2 every held start rebonded, so that the defect left the site at which it was made, or spread into the glass. A level to a charge that stayed includes that rearrangement, which needn't be undone when the carrier returns.", "HSE06": 4.68, "HISS": 4.93, "r²SCAN": 4.81}, {"member": "a dangling bond on Ge, backed by two Si and one Ge, at H107, 1.4 Å into the Si₀.₅Ge₀.₅ from interface 1, relaxed Si₀.₅Ge₀.₅(001) under SiO₂", "note": "The stack was built round an H atom at this site, so a larger passivant may have less room than one that was there as the insulator grew.", "HSE06": 4.52, "HISS": 4.62, "r²SCAN": 4.71}, {"member": "a dangling bond on Ge, backed by two Si and one Ge, at H109, 0.5 Å into the Si₀.₅Ge₀.₅ from interface 2, relaxed Si₀.₅Ge₀.₅(001) under SiO₂", "note": "At mid-gap HSE06 has the charge −1 when bare, and 0 with the passivant. The stack was built round an H atom at this site, so a larger passivant may have less room than one that was there as the insulator grew.", "HSE06": 4.47, "HISS": 4.74, "r²SCAN": 4.58}, {"member": "a dangling bond on Ge, backed by two Si and one Ge, at H112, 0.6 Å into the Si₀.₅Ge₀.₅ from interface 2, relaxed Si₀.₅Ge₀.₅(001) under SiO₂", "note": "The stack was built round an H atom at this site, so a larger passivant may have less room than one that was there as the insulator grew.", "HSE06": 4.59, "HISS": 4.67, "r²SCAN": 4.7}], "agreement": {"margin": 0.05, "all methods": {"on_each_member's_sign": {"agree": 4, "disagree": 0}, "on_each_pair's_order": {"agree": 3, "disagree": 2, "too_close_to_tell": 1}}, "HISS against HSE06": {"on_each_member's_sign": {"agree": 4, "disagree": 0}, "on_each_pair's_order": {"agree": 3, "disagree": 1, "too_close_to_tell": 2}, "mean_difference": 0.175, "mean_absolute_difference_as_percent_of_the_mean_size": 3.8, "mean_absolute_difference_in_changes_between_members_as_percent_of_their_mean_size": 102.9}, "r²SCAN against HSE06": {"on_each_member's_sign": {"agree": 4, "disagree": 0}, "on_each_pair's_order": {"agree": 4, "disagree": 0, "too_close_to_tell": 2}, "mean_difference": 0.135, "mean_absolute_difference_as_percent_of_the_mean_size": 3.0, "mean_absolute_difference_in_changes_between_members_as_percent_of_their_mean_size": 37.1}}}, {"quantity": "the energy that passivation takes up, in eV, with atoms exchanged with their elements and the Fermi level at mid-gap in Si₀.₅Ge₀.₅", "methods_and_checks": ["Plane-wave PAW DFT, with waves that fade out about a cutoff of 510 eV and end at 561, the one k-point (¼, ¼, ¼) and 0.01 eV of Gaussian smearing. The meta-GGA r²SCAN and the screened hybrid HSE06 each relaxed all the atoms, at a fixed lattice. The learned potential PET-MAD proposed the forms. Each defect is in its lowest held charge, and a group such as OH is whole unless a note says otherwise. A layer's band edges are calculated apart, in the same functional on a k-mesh, and lined up by the potential at its inner atoms. They are the bulk material's, and lack a thin layer's confinement, though a monolayer's are those of the lone sheet. A crystal's have r²SCAN's shift from spin–orbit coupling, which nothing else has, and a glass's lie in the tails of its bands. Against 10 measured activation energies of H₂'s reaction with dangling bonds and of the H's loss, with zero-point terms, HSE06 was 0.35 eV off on average (16% of their size). That missed our marks, but beat predicting no change between like cases. The others' mean misses were: HISS 0.36 eV (17%), r²SCAN 0.39 eV (18%). At the Si and Ge of a channel, its barriers counted from H₂ in the gas were on average 0.33 eV too low (21%), and its energies to free an H atom 0.48 eV too high (18%). Some of the measured barriers count from H₂ dissolved in the oxide, which could move that first error by 0.1 eV (6%) either way. Those are all in Si, SiGe, SiC or SiO₂, and no other material's, passivant's or step's energy was checked. r²SCAN's anharmonic X–H stretches were on average 2.6% from 12 measured ones, some of them on free surfaces. That failed our check, as it did no better between like cases than predicting no change. Against 10 measured levels of dangling bonds at Si and SiC under SiO₂, HSE06 was 0.58 eV off on average (28% of the gap). That failed our check, as it did no better between like cases than predicting no change. On Si its +1/0 levels were on average 0.31 eV too low (28%), and its 0/−1 levels 0.13 eV too high (12%). On SiC those of a C adatom over a second-layer C, which may not be the measured centre, were 2.01 eV too high (62%). Against 46 measured levels of main-group defects in bulk crystals, placed in the middle of such stacks' channels, HSE06 gave a value for 43, and was 0.13 eV off on average (7% of the gap). That missed our marks, but beat predicting no change between like cases. Against 24 measured levels of transition metals placed likewise, HSE06 was 0.18 eV off on average (13% of the gap). That passed our check. Against 9 measured levels in insulators, which are less surely assigned, HSE06 gave a value for 7, and was 0.54 eV off on average (8% of the insulator's calculated gap), mostly too low. That missed our marks, but beat predicting no change between like cases. Against 36 measured valence offsets at insulators, HSE06 was 0.73 eV off on average (36% of their size), mostly too low. That missed our marks, but beat predicting no change between like cases. HSE06's isotropic hyperfine couplings were a median of 22% from 9 measured ones. That missed our marks, but beat predicting no change between like cases. For SiO₂ on relaxed Si₀.₅Ge₀.₅(001), the HSE06 barrier for electrons from Si₀.₅Ge₀.₅ into amorphous SiO₂, as a mean over its interfaces, is 0.82 eV (27%) under one laboratory's measurement. "], "members": [{"member": "a dangling bond on Ge, backed by two Si and one Ge, at H106, 0.9 Å into the Si₀.₅Ge₀.₅ from interface 1, relaxed Si₀.₅Ge₀.₅(001) under SiO₂", "note": "At mid-gap HSE06 has the charge −1 when bare, and 0 with the passivant. The stack was built round an H atom at this site, so a larger passivant may have less room than one that was there as the insulator grew. In HSE06's charge −1 the passivant has left the defect's own atoms, and bonds to Si97. In HSE06's charge −2 the passivant has left the defect's own atoms, and bonds to Si97. With the passivant: In HSE06's charge −1 and −2 every held start rebonded, so that the defect left the site at which it was made, or spread into the glass. A level to a charge that stayed includes that rearrangement, which needn't be undone when the carrier returns.", "HSE06": -3.91, "HISS": -4.29, "r²SCAN": -3.96}, {"member": "a dangling bond on Ge, backed by two Si and one Ge, at H107, 1.4 Å into the Si₀.₅Ge₀.₅ from interface 1, relaxed Si₀.₅Ge₀.₅(001) under SiO₂", "note": "The stack was built round an H atom at this site, so a larger passivant may have less room than one that was there as the insulator grew.", "HSE06": -3.74, "HISS": -3.97, "r²SCAN": -3.86}, {"member": "a dangling bond on Ge, backed by two Si and one Ge, at H109, 0.5 Å into the Si₀.₅Ge₀.₅ from interface 2, relaxed Si₀.₅Ge₀.₅(001) under SiO₂", "note": "At mid-gap HSE06 has the charge −1 when bare, and 0 with the passivant. The stack was built round an H atom at this site, so a larger passivant may have less room than one that was there as the insulator grew.", "HSE06": -3.7, "HISS": -4.09, "r²SCAN": -3.73}, {"member": "a dangling bond on Ge, backed by two Si and one Ge, at H112, 0.6 Å into the Si₀.₅Ge₀.₅ from interface 2, relaxed Si₀.₅Ge₀.₅(001) under SiO₂", "note": "The stack was built round an H atom at this site, so a larger passivant may have less room than one that was there as the insulator grew.", "HSE06": -3.82, "HISS": -4.02, "r²SCAN": -3.85}], "agreement": {"margin": 0.05, "all methods": {"on_each_member's_sign": {"agree": 4, "disagree": 0}, "on_each_pair's_order": {"agree": 3, "disagree": 2, "too_close_to_tell": 1}}, "HISS against HSE06": {"on_each_member's_sign": {"agree": 4, "disagree": 0}, "on_each_pair's_order": {"agree": 3, "disagree": 1, "too_close_to_tell": 2}, "mean_difference": -0.3, "mean_absolute_difference_as_percent_of_the_mean_size": 7.9, "mean_absolute_difference_in_changes_between_members_as_percent_of_their_mean_size": 101.4}, "r²SCAN against HSE06": {"on_each_member's_sign": {"agree": 4, "disagree": 0}, "on_each_pair's_order": {"agree": 4, "disagree": 0, "too_close_to_tell": 2}, "mean_difference": -0.0575, "mean_absolute_difference_as_percent_of_the_mean_size": 1.5, "mean_absolute_difference_in_changes_between_members_as_percent_of_their_mean_size": 40.8}}}]}